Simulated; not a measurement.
{"formula": "Ba2SnTe2F2", "space_group": "P-4m2", "property": "electric field gradients and quadrupole couplings", "method": {"name": "r²SCAN+rVV10", "program": "dft", "known_error": "In our tests on 74 crystals, 83 quadrupole couplings of various elements lay typically 10% from the measured ones, and within 25% four times in five, though small ones can be far off."}, "notes": ["The gradients are for atoms at rest. Vzz is the tensor's principal value of largest size. A coupling is the size of eQVzz/h, for the isotope's tabulated quadrupole moment Q (Stone, IAEA, INDC(NDS)-0833, 2021). A site's number counts its element's sites in the structure's order.", "Spin–orbit coupling is left out, which can move the gradients at and beside Sn and Te. In our tests it moved some heavy elements' by next to nothing, and Bi's in Bi₂Se₃ by over half.", "The remaining notes are on the crystal's structure and ground state.", "Without spin–orbit coupling, a narrow gap in r²SCAN+rVV10 of a compound of Sb, Te, Hg or Tl can be too wide as well as too narrow.", "With spin–orbit coupling a gap in r²SCAN+rVV10 is usually too narrow, so it needn't be nearer the real one than the gap without."], "structure": {"cell": {"a": 4.496, "c": 10.56}, "sites": [["Ba", "2g", 0, 0.5, 0.3661], ["Sn", "1a", 0, 0, 0], ["Te", "2g", 0, 0.5, 0.7986], ["F", "1c", 0.5, 0.5, 0.5], ["F", "1d", 0, 0, 0.5]], "relaxed_in": "r²SCAN+rVV10", "starting_structure": "a calculated one from the Open Quantum Materials Database"}, "values": {"sites": {"Ba": {"Vzz_1e21_V_per_m2": 6.08, "asymmetry": 0.18, "Vzz_axis": "along c", "isotope": "137Ba", "quadrupole_coupling_size_MHz": 34.7, "highest_NQR_line_MHz": 17.5}, "Sn": {"Vzz_1e21_V_per_m2": -3.51, "asymmetry": 0.0}, "Te": {"Vzz_1e21_V_per_m2": -19.4, "asymmetry": 0.16}, "F1": {"Vzz_1e21_V_per_m2": -0.24, "asymmetry": 0.0}, "F2": {"Vzz_1e21_V_per_m2": -0.187, "asymmetry": 0.0}}}, "ground_state": {"method": "r²SCAN+rVV10", "program": "dft", "energy_above_hull_meV_per_atom": 84, "magnetic_order": "none"}, "run_times": {"this_property": ["r²SCAN+rVV10 single point with electric field gradients (7 atoms, 196 k-points): 17 s on 4 vCPUs (AMD EPYC)."]}}